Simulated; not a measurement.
{"formula": "Rb2HgPdI6", "space_group": "I4/mmm", "property": "Bader charges", "method": {"name": "r²SCAN+rVV10, with Bader's analysis of the density", "program": "our DFT code", "known_error": "In our tests on over 100 crystals, our DFT code's and VASP's mean charges of an element differed by 0.01 e in the median, and by about 0.3 e at most, in perchlorates, where our DFT code's match a calculation with all the electrons."}, "notes": ["Sites are numbered by element in the order of the structure's list, and are given only where an element's atoms differ by 0.05 e or more.", "A Bader charge is not an oxidation state: in a salt it's usually smaller, and in an alloy it also counts how the atoms share the space.", "Our own script averages the atoms' charges, and gives any maximum of the density on a bond between two like atoms of a non-metal or metalloid to those atoms.", "The values leave out spin–orbit coupling."], "caution": "The crystal's structure or ground state is in some doubt; see the notes after the results.", "structure": {"cell": {"a": 8.31, "c": 11.574}, "sites": [["Rb", "4d", 0, 0.5, 0.25], ["Hg", "2a", 0, 0, 0], ["Pd", "2b", 0, 0, 0.5], ["I", "4e", 0, 0, 0.2323], ["I", "8h", 0.2745, 0.2745, 0]], "relaxed_in": "r²SCAN+rVV10", "starting_structure": "a calculated one from the Alexandria database"}, "values": {"mean_charges_e": {"Rb": 0.88, "Hg": 0.36, "Pd": 0.19, "I": -0.38}, "charges_of_unlike_sites_e": {"I1": -0.31, "I2": -0.42}, "mean_basin_volumes_Å3": {"Rb": 33.6, "Hg": 24.3, "Pd": 18.2, "I": 48.3}}, "ground_state": {"method": "r²SCAN+rVV10", "program": "our DFT code", "energy_above_hull_meV_per_atom": 35, "magnetic_order": "none"}, "notes_on_the_results": {"notes": ["The remaining notes are on the crystal's structure and ground state.", "In our tests on compounds of Rh, Ir, Pd, Pt or Au with oxygen or a halogen, so narrow a gap in r²SCAN+rVV10 was typically 45 to 65% narrower than HSE06's, which may itself be too wide."]}, "run_times": {"this_property": ["Our DFT code, r²SCAN+rVV10 single point with Bader charges (10 atoms, 5×5×5 k-mesh): 27 s on 4 vCPUs (Intel Xeon)."]}}